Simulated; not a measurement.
{"fragment": "Ta(C2H5)F4", "formula": "TaC2H5F4", "face": "Al₃Ta(110)", "about": "Part of a network of reactions for the thermal atomic layer deposition of Al3Ta on itself. The slab was cut from the crystal at rev-vdW-DF2's lattice (a = 3.846, c = 8.550 Å), and is 8.1 Å thick, with its lowest 57% of atoms held and Al outermost. In rev-vdW-DF2 it had the lowest surface energy of 23 endings of 9 low-index faces that aren't polar, each in its smallest cell, at chemical potentials midway between those of the film's equilibria with its two neighbouring solids. In rev-vdW-DF2's tests of this slab with Cl, CO and an adatom, a finer k-mesh than the energies' moved an energy of adsorption by up to 0.01 eV (0.7%), a wider cell (where the site was the same) by 0.01 eV (0.6%), and more held layers by 0.04 eV (2.3%), where the percentages are of those energies' mean size.", "method": "Plane-wave PAW DFT. rev-vdW-DF2 made the structures and vibrations, from starts that learned potentials proposed, and r²SCAN+rVV10, optB88-vdW and RPBE are single points on those structures. optB88-vdW is close kin to rev-vdW-DF2, so their agreement shows little, and RPBE has no dispersion, so it binds large fragments too weakly. A star marks what is adsorbed. Each fragment is alone in its cell on a clean face, where a film that grows is crowded and rough. Energies are electronic, with no zero-point energy unless they say so. The slab is Al66Ta18, with its lowest 48 atoms held, in a cell of 1.40 nm² by 25 Å, with a dipole correction. Its k-mesh is 2×2 shifted for structures and 3×3 for energies, which are extrapolated from a Gaussian smearing of 0.2 eV. Each energy had a search for lower electronic states. rev-vdW-DF2's also tested for a magnet, and the other methods have spin only where it found one. Free molecules and solids were relaxed in rev-vdW-DF2 too, in cells and meshes of their own, and each method has one cutoff for them and the slab. Atoms count as bonded within 1.22 times the sum of their covalent radii plus 0.1 Å, and hollows of different stacking aren't told apart. Wavenumbers are with the slab held still, so by the reduced mass the stretch of a bond to one of its atoms is too low, by up to about half where that atom is much the lighter.", "search": "The learned potential PET-MAD relaxed 64 starts, which were made by docking it at random sites. It then tried 32 changes to the lowest. Another learned potential relaxed 96 more starts. DFT relaxed 5 of the proposed structures.", "known_errors": ["Against 9 binding energies of H, O and small molecules on Ru, Rh and Ir, derived from measurements, the mean absolute error was 0.33 eV (29% of the mean size) in rev-vdW-DF2, 0.49 (43%) in r²SCAN+rVV10, 0.33 (29%) in optB88-vdW and 0.29 (25%) in RPBE. In rev-vdW-DF2, all of them were too strong. RPBE's error is mostly that of NH₃ and two alkanes, which it binds too weakly or not at all. In rev-vdW-DF2, 7 differences between them of over 0.2 eV (0.61 on average) were 25% off, and 100% had the right sign. So rev-vdW-DF2 missed our pass mark (0.2 eV and 25%, with differences under 50% off and 85% right in sign). Trends between faces are barely tested. No measured case had a halogen, a precursor or a large ligand, or was on Mo or a compound.", "In all 26 whole reactions that were checked against tabulated enthalpies (of metal halides, carbonyls and RuO₄), all four methods put the way from the gaseous precursor to the film too far uphill, by a mean 1.6 to 1.9 eV a molecule (47% to 57% of the mean size). Their spread doesn't show this error, and how it's shared among the steps is unknown.", "A random 75 early fragments were searched again, about three times as hard and from another seed. In rev-vdW-DF2 that found a state over 0.1 eV lower (3% of a mean formation energy) in 6 of them, by at most 0.8 eV. The larger ones among them had had about 50 to 65 starts on PET-MAD, where later ones have 112."], "first_starts_that_became_something_else_on_PET-MAD": {"Ta(C2H5)F3* + F*": 6}, "formation_energy_eV": {"reaction": "Ta(solid) + 2 CH4(g) + 4 HF(g) → Ta(C2H5)F4* + 3.5 H2(g)", "rev-vdW-DF2": -4.86, "r²SCAN+rVV10": -5.38, "optB88-vdW": -5.37, "RPBE": -3.1, "range": "2.28 eV, 49% of their mean size (0.52 eV without RPBE)", "signs": "agree"}, "in_rev-vdW-DF2": {"bonded": "Ta to 4 Al and 1 Ta; F to 1 Al (×4)", "bonds_to_the_slab_Å": {"Ta1–Ta(s)": [2.71], "Ta1–Al(s)": [2.95, 2.95, 3.04, 3.04], "F9–Al(s)": [1.92], "F10–Al(s)": [1.92], "F11–Al(s)": [1.81], "F12–Al(s)": [1.81]}, "own_bonds_Å": {"Ta1–C2": 2.21, "C2–C5": 1.54, "Ta1–F9": 2.08, "Ta1–F10": 2.08, "Ta1–F11": 2.19, "Ta1–F12": 2.19}, "bader_charge_e": -2.19, "bader_charges_e": {"Ta1": 1.56, "C2": -0.32, "C5": -0.02, "F9": -0.83, "F10": -0.83, "F11": -0.86, "F12": -0.86}, "work_function_eV": {"clean": 4.01, "with_it": 4.02}, "d_band_centre_of_the_bonded_atoms_when_clean_eV": 0.47, "largest_move_of_a_slab_atom_Å": 0.15, "poses_and_their_eV_above_it_on_the_structures_mesh": [["Ta to 4 Al and 1 Ta; F to 1 Al (×4)", 0.0], ["Ta to 4 Al and 1 Ta; F to 1 Al (×4)", 0.05], ["Ta to 4 Al and 1 Ta; F to 1 Al (×3)", 0.11], ["Ta to 4 Al and 1 Ta; C to 1 Al; F to 1 Al (×3)", 0.26]], "structure_Å": "Ta1 0.00 0.00 1.52; C2 -1.93 0.00 2.60; H3 -2.56 -0.89 2.44; H4 -2.56 0.89 2.44; C5 -1.35 0.00 4.02; H6 -0.74 0.89 4.22; H7 -0.73 -0.90 4.22; H8 -2.15 -0.01 4.78; F9 1.57 1.32 1.85; F10 1.57 -1.33 1.85; F11 -0.70 2.06 1.76; F12 -0.71 -2.05 1.76; Ta(s) 0.17 0.00 -1.19; Al(s) 1.68 -2.09 0.10; Al(s) -1.21 2.24 0.03; Al(s) -1.21 -2.25 0.04; Al(s) 1.68 2.09 0.10"}, "doubts": ["Some of these results are doubtful; see the notes after them."], "notes_on_the_results": {"doubts": ["In DFT 1 of its 5 starts didn't stay whole, and the lowest of those became Ta(C2H5)F3* + F*, so this minimum may be a high and short-lived one, whose energy is no guide to how strongly the face binds it."]}, "run_times": ["a search for a fragment's poses with the learned potential PET-MAD (96 atoms): 311 s on 16 vCPUs (AMD EPYC).", "relaxations with a learned potential, and not DFT (96 atoms): 31 s on one shared H100.", "rev-vdW-DF2 relaxation of a slab, 6 runs (84 to 96 atoms): 35 to 330 s each on 16 vCPUs (AMD EPYC).", "rev-vdW-DF2 single point on a slab, with a search for lower electronic states, 3 runs (84 to 96 atoms): 18 to 312 s each on 16 vCPUs (AMD EPYC).", "r²SCAN+rVV10 single point on a slab, with a search for lower electronic states, 2 runs (84 to 96 atoms): 126 to 264 s each on 16 vCPUs (AMD EPYC, Intel Xeon).", "optB88-vdW single point on a slab, with a search for lower electronic states, 2 runs (84 to 96 atoms): 29 to 49 s each on 16 vCPUs (AMD EPYC).", "RPBE single point on a slab, with a search for lower electronic states, 2 runs (84 to 96 atoms): 28 to 84 s each on 16 vCPUs (AMD EPYC, Intel Xeon).", "rev-vdW-DF2 force constants of an adsorbate by finite differences in the DFT code, 2 runs (96 atoms): 502 to 1,266 s each on 16 vCPUs (AMD EPYC, Intel Xeon)."]}